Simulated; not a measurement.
{"formula": "Ni3P", "space_group": "I-4", "property": "a first look at the mean thermal expansion and, from orthorhombic up, each axis's", "method": {"name": "quasi-harmonic phonons in a learned potential, starting from the crystal as relaxed in r²SCAN", "program": "the learned potential PET-OMAD", "settings": {"potential": "PET-OMAD"}, "run_in": "PET-OMAD", "by_quantity": ["bulk modulus: PET-OMAD, Reuss's bound at 300 K, on a structure that the potential relaxed and DFT didn't", "Grüneisen parameter: PET-OMAD, quasi-harmonic to first order, on a structure that the potential relaxed and DFT didn't, at 300 K", "heat capacity: PET-OMAD, quasi-harmonic to first order, at constant pressure, on a structure that the potential relaxed and DFT didn't, at 300 K", "linear thermal expansion: PET-OMAD, quasi-harmonic to first order, on a structure that the potential relaxed and DFT didn't, at 300 K; a mean over directions", "mean linear thermal expansion: PET-OMAD, quasi-harmonic to first order, on a structure that the potential relaxed and DFT didn't; a mean over directions"], "in_general": "The potential, not DFT, relaxes the crystal, whose phonons are calculated with it pulled and pushed. Grüneisen's relation gives the expansion, at the volume of 0 K. A potential's phonons can change erratically with strain. Which axis expands most is often wrong. The potential gives the forces and stresses. Our own scripts relax the crystal and take its compliance and force constants by finite differences, phonopy interpolates those, and the scripts sum over the modes.", "caveats": ["In our test PET-OMAD ranked the axes rightly for only 11 of 22 crystals. It leaves out electrons, spins, defects, melting and other changes of phase, and any anharmonicity beyond the modes' shift with strain.", "This first-order formula was chosen here over the full quasi-harmonic one because it matched measured expansions better, and this crystal may have been among those compared."]}, "caution": "Some of these results are doubtful; see the notes after them.", "values": {"mean_linear_thermal_expansion_at_300_K_by_a_learned_potential_in_10⁻⁶/K": 11.3, "mean_linear_thermal_expansion_from_300_to_1000_K_by_a_learned_potential_in_10⁻⁶/K": 12.2, "mean_Grüneisen_parameter_at_300_K_by_a_learned_potential": 2.06, "thermal_pressure_coefficient_at_300_K_by_a_learned_potential_in_MPa/K": 7.2, "Reuss_bulk_modulus_at_300_K_by_a_learned_potential_in_GPa": "209.4 (and 215.6 at 0 K without vibrations)", "heat_capacity_at_constant_pressure_at_300_K_by_a_learned_potential_in_J/(K·mol_of_atoms)": 22.8, "thermal_expansion_along_a_at_300_K_by_a_learned_potential_in_10⁻⁶/K": 10.9, "thermal_expansion_along_b_at_300_K_by_a_learned_potential_in_10⁻⁶/K": 10.9, "thermal_expansion_along_c_at_300_K_by_a_learned_potential_in_10⁻⁶/K": 12.1}, "structure": {"cell": {"a": 8.867, "c": 4.328}, "sites": [["Ni", "8g", 0.0328, 0.1344, 0.2264], ["Ni", "8g", 0.0767, 0.6118, 0.0083], ["Ni", "8g", 0.1674, 0.7204, 0.495], ["P", "8g", 0.0488, 0.215, 0.7308]], "relaxed_in": "r²SCAN", "starting_structure": "a measured one from the Crystallography Open Database"}, "notes_on_the_results": {"notes": ["Thermal expansion, quasi-harmonic to first order, in the learned potential PET-OMAD, which learned PBEsol. The potential itself relaxed the crystal, to 10.55 Å³ per atom, and every value here is for that structure, which DFT didn't relax. The phonons are on a dense mesh, with the crystal pulled and pushed a little. The axes are those of its cell in I-4, with a = 8.84 and c = 4.32 Å. The values along them are very unsure: the length of our pulls alone can part two equivalent directions by 10 × 10⁻⁶/K, as it did when hcp Zr was treated as orthorhombic. In our test PET-OMAD ranked the axes rightly for only 11 of 22 crystals. It leaves out electrons, spins, defects, melting and other changes of phase, and any anharmonicity beyond the modes' shift with strain.", "At 300 K the mean linear coefficient is 11.3 × 10⁻⁶/K: 10.9 across c and 12.1 along c. The mean coefficient is 6.2 at 100 K, 10.0 at 200 K, 11.8 at 400 K, 12.1 at 500 K, 12.3 at 700 K, 12.4 at 1000 K and 12.5 at 1300 K, and averages 12.2 from 300 to 1000 K. The modes and the stiffness are kept as at 0 K, so a real crystal's coefficient usually rises further when hot.", "At 300 K the coefficient is the mean Grüneisen parameter, 2.06, times the heat capacity, 3.49 J/(K cm³), over three times the bulk modulus, 212.6 GPa by Reuss's bound, all at the volume that zero-point motion gives at 0 K. The first two multiply to the thermal pressure coefficient, by which the pressure rises at fixed volume: 7.20 MPa/K.", "The lowest third of the modes, at 127 cm⁻¹ on average and with 92% of their kinetic energy on Ni, have a Grüneisen parameter of 2.14, and add 4.2 × 10⁻⁶/K to the mean coefficient. For the middle third (207 cm⁻¹, 94% on Ni) those are 2.06 and 3.9, and for the highest (349 cm⁻¹, 61% on P) 1.97 and 3.2.", "If the cell were held, the thermal pressure would grow by 7.12 across c and 7.35 along c, in MPa/K. The compliances that turn that into strain, at the volume of 0 K, are S₁₁ + S₁₂ = 4.28, S₁₃ = −2.66 and S₃₃ = 6.80 per TPa.", "Zero-point motion changes the static crystal's volume by +0.61%, and warming to 300 K by a further +0.65%. That takes the bulk modulus from the static crystal's 215.6 GPa to 209.4. The heat capacity at 300 K is 22.3 J/(K·mol of atoms) at constant volume, and 22.8 at constant pressure."], "on_the_method": {"caveats": ["The phonons are on a dense mesh, with the crystal pulled and pushed a little. The axes are those of its cell in I-4, with a = 8.84 and c = 4.32 Å. The values along them are very unsure: the length of our pulls alone can part two equivalent directions by 10 × 10⁻⁶/K, as it did when hcp Zr was treated as orthorhombic."]}}, "run_times": {"this_calculation": ["The learned potential PET-OMAD, relaxation (16 atoms): 11 s on 4 vCPUs (AMD EPYC).", "The learned potential PET-OMAD, relaxation, and quasi-harmonic phonons in supercells (16-atom unit cell): 1.8 min on 4 vCPUs (AMD EPYC).", "Together these used 7.9 vCPU-minutes."]}}